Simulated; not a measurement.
{"formula": "C22H28N4O6", "space_group": "P-1", "property": "refractive index and optical absorption", "method": {"name": "r²SCAN+rVV10 by independent particles, moved to HSE06's gap, without excitons, local fields, phonons or spin–orbit coupling", "program": "dft", "known_error": "In our tests on three crystals of molecules or rare-gas atoms the refractive index was 6 to 9% too high, partly because their relaxed cells are denser than the measured ones."}, "notes": ["Local fields, which are strong in a molecule or a molecular ion, would lower the index most along its bonds, and can halve the birefringence, though they hardly changed a carbonate's.", "The onsets rest on HSE06's gap, which is too narrow in such crystals, and leave out excitons, which lower a real edge and so take back much of that error, or reverse it. In our two tests, that gap lay 0.3 and 0.4 eV above the measured edge of absorption.", "Coordinates of k are in the reciprocal axes of the conventional cell.", "The remaining notes are on the crystal's structure and ground state.", "In a crystal of molecules, the gap in r²SCAN+rVV10 was typically 35 to 45% narrower than by G₀W₀ in our tests."], "structure": {"cell": {"a": 5.126, "b": 10.817, "c": 10.761, "alpha": 120.15, "beta": 92.78, "gamma": 100.07}, "sites": [["C", "2i", 0.0374, 0.453, 0.2668], ["C", "2i", 0.0553, 0.3412, 0.3075], ["C", "2i", 0.1234, 0.3478, 0.7209], ["C", "2i", 0.1375, 0.4534, 0.6827], ["C", "2i", 0.1738, 0.8407, 0.6417], ["C", "2i", 0.2106, 0.5743, 0.144], ["C", "2i", 0.2129, 0.4662, 0.177], ["C", "2i", 0.3156, 0.8721, 0.0604], ["C", "2i", 0.3704, 0.9948, 0.0299], ["C", "2i", 0.3932, 0.9882, 0.5419], ["C", "2i", 0.4005, 0.8597, 0.563], ["H", "2i", 0.02, 0.1826, 0.4218], ["H", "2i", 0.0821, 0.7938, 0.1526], ["H", "2i", 0.1859, 0.9437, 0.7447], ["H", "2i", 0.1949, 0.9709, 0.4846], ["H", "2i", 0.1988, 0.9769, 0.9533], ["H", "2i", 0.2523, 0.2707, 0.6815], ["H", "2i", 0.2782, 0.4588, 0.6125], ["H", "2i", 0.3485, 0.6976, 0.6842], ["H", "2i", 0.343, 0.5907, 0.0751], ["H", "2i", 0.346, 0.392, 0.1331], ["H", "2i", 0.3652, 0.0977, 0.1286], ["H", "2i", 0.3816, 0.7582, 0.4577], ["H", "2i", 0.4186, 0.0881, 0.6496], ["H", "2i", 0.4065, 0.1204, 0.3742], ["O", "2i", 0.1122, 0.8785, 0.1331], ["O", "2i", 0.2735, 0.31, 0.318], ["O", "2i", 0.4423, 0.7767, 0.0219], ["N", "2i", 0.0476, 0.6671, 0.1952], ["N", "2i", 0.1708, 0.7216, 0.6688]], "relaxed_in": "r²SCAN+rVV10", "starting_structure": "a measured one from the Crystallography Open Database"}, "values": {"refractive_index_at_long_wavelengths": 1.7, "electronic_permittivity": 2.88, "refractive_index_at_589_nm": 1.73, "refractive_index_at_589_nm_by_polarisation": {"at 53° from c": 1.54, "at 11° from b": 1.81, "at 26° from a": 1.82}, "birefringence_at_long_wavelengths": 0.257, "birefringence_at_589_nm": 0.281, "abbe_number": 33, "onset_of_direct_absorption_at_1_per_μm_eV": 4.7, "onset_above_band_gap_eV": 0.22, "onset_of_direct_absorption_at_10_per_μm_eV": 4.95, "direct_absorption_at_589_nm_per_μm": 0, "efficiency_of_an_ideal_solar_cell_0.5_μm_thick_by_direct_absorption_percent": 0.0}, "ground_state": {"method": "r²SCAN+rVV10", "program": "dft", "energy_above_hull_meV_per_atom": 146, "magnetic_order": "none"}, "notes_on_the_results": {"notes": ["Every transition is moved up by 1.11 eV, which makes the least direct gap 4.50 eV, as in HSE06. That is also its band gap, to within 0.02 eV.", "The transition across r²SCAN+rVV10's least direct gap, at the zone-boundary point k = (0.5, 0, 0), is weak: its Kane energy 2|p|²/m is 0.07 eV, as a mean over polarisations. The first transition at that point whose mean Kane energy is 1 eV or more lies 0.63 eV higher.", "Some polarisation reaches 1 per μm at 4.51 eV, and at 4.94 eV all of them do, a spread of 0.44 eV. The first polarisation lies at 25° from c and the last at 28° from b, 69° apart. In between, the strongest absorption falls back to 0.96 per μm, at 4.66 eV.", "Up to 11 eV, the mean ε₂, smoothed by 0.1 eV, has 5 peaks, of which the lowest in energy and the most prominent are 2.1 at 5.2 eV, 3.4 at 6.4 eV, 1.6 at 8.1 eV and 1.7 at 10.4 eV.", "The remaining notes are on the crystal's structure and ground state.", "Its volume ends 5% smaller than in the measured structure from which it began. The calculation leaves out thermal and zero-point expansion."]}, "run_times": {"this_property": ["HSE06 single point with band energies (60 atoms, 12 k-points, bands at 4 k-points): 22 s on 16 vCPUs (AMD EPYC).", "r²SCAN+rVV10 single point with independent-particle optics (60 atoms, 48 k-points, 218 bands, k·p interpolation between the k-points): 46 s on 16 vCPUs (AMD EPYC).", "r²SCAN+rVV10 single point with independent-particle optics (60 atoms, 48 k-points, 1 k-point for the optics, 81 empty bands): 40 s on 16 vCPUs (AMD EPYC).", "Together these used 29 vCPU-minutes."]}}